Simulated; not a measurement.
{"formula": "RaPb5S6", "space_group": "C2/m", "property": "electric field gradients and quadrupole couplings", "method": {"name": "r²SCAN+rVV10", "program": "dft", "known_error": "In our tests on 74 crystals, 83 quadrupole couplings of various elements lay typically 10% from the measured ones, and within 25% four times in five, though small ones can be far off."}, "notes": ["The gradients are for atoms at rest. Vzz is the tensor's principal value of largest size. A coupling is the size of eQVzz/h, for the isotope's tabulated quadrupole moment Q (Stone, IAEA, INDC(NDS)-0833, 2021). A site's number counts its element's sites in the structure's order.", "Spin–orbit coupling is left out, which can move the gradients at and beside Pb. In our tests it moved some heavy elements' by next to nothing, and Bi's in Bi₂Se₃ by over half.", "The remaining notes are on the crystal's structure and ground state.", "Nearly all the compounds of Ra from which the hull is built are copies of like elements' compounds, so a missing competing phase is likelier than usual.", "Without spin–orbit coupling, the gap in r²SCAN+rVV10 of a compound of Pb, Bi or Po can be far wider than the real one, as it is in PbTe and Bi₂Te₃.", "With spin–orbit coupling a gap in r²SCAN+rVV10 is usually too narrow, so it needn't be nearer the real one than the gap without."], "structure": {"cell": {"a": 7.478, "b": 12.787, "c": 7.388, "beta": 109.19}, "sites": [["Ra", "2a", 0, 0, 0], ["Pb", "2d", 0, 0.5, 0.5], ["Pb", "4g", 0, 0.3372, 0], ["Pb", "4h", 0, 0.1703, 0.5], ["S", "4i", 0.2711, 0, 0.7538], ["S", "8j", 0.2369, 0.3262, 0.7387]], "relaxed_in": "r²SCAN+rVV10", "starting_structure": "a guess, made by putting other elements into another crystal's structure, with its cell estimated from like compounds, by learned potentials and a fit to DFT's volumes"}, "values": {"sites": {"Ra": {"Vzz_1e21_V_per_m2": -7.02, "asymmetry": 0.1}, "Pb1": {"Vzz_1e21_V_per_m2": -7.09, "asymmetry": 0.36}, "Pb2": {"Vzz_1e21_V_per_m2": 4.59, "asymmetry": 0.37}, "Pb3": {"Vzz_1e21_V_per_m2": 6.66, "asymmetry": 0.32}, "S1": {"Vzz_1e21_V_per_m2": -3.63, "asymmetry": 0.05, "Vzz_axis": "along its bonds to Pb and Ra", "isotope": "33S", "quadrupole_coupling_size_MHz": 6.1, "highest_NQR_line_MHz": 3.05}, "S2": {"Vzz_1e21_V_per_m2": -2.32, "asymmetry": 0.55, "Vzz_axis": "along its bonds to Pb and Ra", "isotope": "33S", "quadrupole_coupling_size_MHz": 3.89, "highest_NQR_line_MHz": 2.04}}}, "ground_state": {"method": "r²SCAN+rVV10", "program": "dft", "energy_above_hull_meV_per_atom": 13, "magnetic_order": "none"}, "notes_on_the_results": {"notes": ["By Löwdin's projections, S1's p orbital along the axis of Vzz holds 1.62 electrons, and the two across it 1.55 each on average; S2's p orbital along the axis of Vzz holds 1.59 electrons, and the two across it 1.56 each on average. These counts move charge from anions to cations, so they compare only between sites with like neighbours, and to about 0.03 electron. In our tests an imbalance of under 0.2 electron followed the gradient poorly.", "We haven't compared a gradient at Ra, Pb1, Pb2 and Pb3 with measurement, so the known error doesn't cover it."]}, "run_times": {"this_property": ["r²SCAN+rVV10 single point with electric field gradients (12 atoms, 5×5×5 k-mesh): 19 s on 16 vCPUs (Intel Xeon).", "r²SCAN+rVV10 single point (12 atoms, 5×5×5 k-mesh): 16 s on 16 vCPUs (Intel Xeon).", "Together these used 9.3 vCPU-minutes."]}}